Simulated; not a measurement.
{"fragment": "Ru(C2H5)Cp(CO)2", "formula": "RuC9H10O2", "covered_by": "O*, 12 in the cell, or 7.5 a nm²", "abbreviations": {"Cp": "cyclopentadienyl, C5H5"}, "face": "Ru(0001)", "about": "Part of a network of reactions for the thermal atomic layer deposition of Ru on itself. The slab was cut from the crystal at rev-vdW-DF2's lattice (a = 2.711, c = 4.276 Å), and is 6.4 Å thick, with its lowest 50% of atoms held. In rev-vdW-DF2's tests of this slab with Cl, CO and an adatom, a finer k-mesh than the energies' moved an energy of adsorption by up to 0.01 eV (0.5%), a wider cell (where the site was the same) by 0.01 eV (0.6%), and more held layers by 0.07 eV (3.3%), where the percentages are of those energies' mean size.", "method": "Plane-wave PAW DFT in our DFT code. rev-vdW-DF2 made the structures and vibrations, from starts that learned potentials proposed, and r²SCAN+rVV10, optB88-vdW and RPBE are single points on those structures. optB88-vdW is close kin to rev-vdW-DF2, so their agreement shows little. RPBE has no dispersion, so it binds large fragments too weakly, to the slab and to each other. A star marks what is adsorbed. Energies are electronic, with no zero-point energy unless they say so. PET-MAD ran with D3 dispersion. The slab is Ru100, with its lowest 50 atoms held, in a cell of 1.59 nm² by 27.5 Å, with a dipole correction. Its k-mesh is 2×2 shifted for structures and 3×3 shifted for energies, which are extrapolated from a Gaussian smearing of 0.2 eV. Each energy had a search for lower electronic states. rev-vdW-DF2's also tested for a magnet, and the other methods have spin only where it found one. In a bond or a structure the slab's atoms are marked (s) and the layer's (l), and z is from the slab's highest atom under the layer alone. Atoms count as bonded within 1.22 times the sum of their covalent radii plus 0.1 Å, and hollows of different stacking aren't told apart. Wavenumbers are with the slab held still, so by the reduced mass the stretch of a bond to one of its atoms is too low, by up to about half where that atom is much the lighter. The layer is held still too, so the stretch of a heavy atom's bond to one of its light atoms can be several times too low. The layer's copies are spectators, and whatever the equation names is added to them. Every structure has that same count, which stay whole on the slab but are arranged anew, and its energy is taken against the layer alone, as its own search arranged it, which needn't be the lowest way. What is added can squeeze the spectators into the rest of a small cell, which can cost more than on a wide face at this coverage. Only a metal atom that is added, bare or in a complex, may bond to spectators, and not if one of its ligands is their like. Any other bond to one counts as another species, and so as another step. Whether such a layer would form, or last at a process's temperature, isn't tested here.", "the_layer_alone_in_rev-vdW-DF2": {"copies_by_their_bonds": {"O to 3 Ru": 12}}, "known_errors": ["Against 9 binding energies of H, O and small molecules on Ru, Rh and Ir, derived from measurements, the mean absolute error was 0.33 eV (29% of the mean size) in rev-vdW-DF2, 0.49 (43%) in r²SCAN+rVV10, 0.33 (29%) in optB88-vdW and 0.29 (25%) in RPBE. In rev-vdW-DF2, all of them were too strong. RPBE's error is mostly that of NH₃ and two alkanes, which it binds too weakly or not at all. In rev-vdW-DF2, 7 differences between them of over 0.2 eV (0.61 on average) were 25% off, and 100% had the right sign. So rev-vdW-DF2 missed our pass mark (0.2 eV and 25%, with differences under 50% off and 85% right in sign). Trends between faces are barely tested. No measured case had a halogen, a precursor or a large ligand, or was on Mo or a compound.", "In all 26 whole reactions that were checked against tabulated enthalpies (of metal halides, carbonyls and RuO₄), all four methods put the way from the gaseous precursor to the film too far uphill, by a mean 1.6 to 1.9 eV a molecule (47% to 57% of the mean size). Their spread doesn't show this error, and how it's shared among the steps is unknown.", "That check is of clean faces. Among spectators only two values were checked, water's binding among O on Ru and CO's barrier to burning among O on Rh (with 0.44 of a layer, against the measured 0.5), and the mean absolute error was 0.18 eV (20% of the mean size) in rev-vdW-DF2, 0.33 (37%) in r²SCAN+rVV10, 0.18 (21%) in optB88-vdW and 0.27 (30%) in RPBE. These are too few for a pass.", "A lower arrangement may exist. A fragment that is no step's reactant has seldom had such a start.", "Of 161 random states and tops on covered faces, a search twice as long from another seed found one lower by over 0.1 eV for 29 (18%), by 1.12 eV at most, and only a higher one for 25. It found one for 1 of the 2 that had none.", "In 14 random cases with no spin in the narrower cells, VASP's r²SCAN+rVV10 gave the saddles' heights over their two ends within 0.008 eV of this program's on average (1.0% of their mean size), and 0.04 eV at worst."], "search": "The learned potential PET-MAD relaxed 56 starts, and then 32 changes to the lowest. The starts brought the free molecule down onto the layer or into a hole in it, or took its poses from the clean face, so a lower form may lie behind a barrier. Another learned potential relaxed the lowest again. DFT relaxed 6 of the proposed structures. The given state is from one that was taken from the path of a step.", "reaction": "Ru(C2H5)Cp(CO)2(g) → Ru(C2H5)Cp(CO)2*", "its_energy_eV": {"covered": {"rev-vdW-DF2": -2.18, "r²SCAN+rVV10": -2.54, "optB88-vdW": -2.06, "RPBE": 0.3, "range": "2.84 eV, 160% of their mean size (0.48 eV without RPBE)", "signs": "differ, but only by RPBE's"}, "clean": {"rev-vdW-DF2": -2.81, "r²SCAN+rVV10": -3.31, "optB88-vdW": -2.64, "RPBE": -0.34}}, "rise_from_the_clean_face_eV": {"rev-vdW-DF2": 0.63, "r²SCAN+rVV10": 0.77, "optB88-vdW": 0.58, "RPBE": 0.65, "range": "0.19 eV, 29% of their mean size (0.19 eV without RPBE)", "signs": "agree"}, "entrance": "PET-MAD pressed the molecule through the layer onto the slab and lifted it off in several ways, and DFT relaxed only the highest point of the lowest one or two, with the height of its centre held and springs that keep its bonds from stretching far, which can raise it. A point whose layer then moved by over 0.8 Å is passed over, so the easiest way in may be lower. It lay 2.5 Å from the slab, and at -0.38 eV against the free molecule in rev-vdW-DF2. So no clear barrier over the gas was seen, but the potential may hide one further in. In rev-vdW-DF2 it takes 0.8 eV/Å to hold it there, so it's on a steep slope, and the top lies elsewhere.", "in_rev-vdW-DF2": {"bonded": "Ru to 3 Ru; C to 3 Ru (×2); O to 1 Ru (×2)", "bonded_on_the_clean_face": "Ru to 3 Ru; C to 3 Ru (×2); O to 1 Ru (×2)", "bonds_to_the_slab_Å": {"Ru1–Ru(s)": [2.79, 2.8, 2.89], "C19–Ru(s)": [2.22, 2.26, 2.27], "O20–Ru(s)": [2.15], "C21–Ru(s)": [2.11, 2.24, 2.44], "O22–Ru(s)": [2.16]}, "own_bonds_Å": {"Ru1–C2": 2.27, "C2–C5": 1.51, "Ru1–C9": 2.32, "Ru1–C11": 2.23, "C9–C11": 1.42, "Ru1–C13": 2.23, "C11–C13": 1.44, "Ru1–C15": 2.34, "C13–C15": 1.42, "Ru1–C17": 2.37, "C9–C17": 1.43, "C15–C17": 1.43, "Ru1–C19": 1.97, "C19–O20": 1.24, "Ru1–C21": 1.99, "C21–O22": 1.24}, "bader_charge_e": -0.48, "bader_charges_e": {"Ru1": 0.69, "C2": -0.11, "C5": 0.03, "C9": -0.08, "C11": -0.09, "C13": -0.1, "C15": -0.08, "C17": -0.1, "C19": 0.43, "O20": -1.05, "C21": 0.44, "O22": -1.05}, "work_function_eV": {"the_layer_alone": 6.06, "with_it": 4.94}, "wavenumbers_cm-1": "48 54 76 84 91 119 136 149 160 177 229 250 284 296 299 323 330 342 348 374 414 420 436 495 566 578 606 701 800 814 825 842 862 912 924 941 959 988 992 1021 1040 1054 1107 1169 1229 1238 1336 1341 1358 1403 1407 1426 1437 1448 1462 1473 2923 2970 2976 2991 3022 3053 3132 3134 3155 3171", "to_the_nearest_spectators_Å": ["H16–O(l) 2.51", "H4–O(l) 2.65", "H18–O(l) 2.87"], "structure_Å": "Ru1 0.00 0.00 2.32; C2 -0.18 1.97 3.42; H3 -1.21 1.93 3.81; H4 -0.16 2.74 2.63; C5 0.83 2.29 4.49; H6 1.87 2.24 4.13; H7 0.66 3.34 4.80; H8 0.73 1.67 5.39; C9 -1.10 -1.65 3.51; H10 -2.17 -1.83 3.39; C11 -0.48 -0.71 4.38; H12 -1.00 -0.06 5.08; C13 0.94 -0.79 4.18; H14 1.70 -0.22 4.71; C15 1.20 -1.80 3.21; H16 2.17 -2.11 2.85; C17 -0.07 -2.32 2.79; H18 -0.22 -3.18 2.13; C19 1.50 1.01 1.54; O20 2.51 1.59 1.97; C21 -1.65 0.79 1.54; O22 -2.62 1.43 1.97; Ru(s) 1.33 -0.55 -0.09; Ru(s) 0.00 1.74 0.01; Ru(s) -1.35 -0.55 -0.06; Ru(s) 2.69 1.79 -0.16; Ru(s) -2.72 1.79 -0.16; O(l) 4.06 -2.13 1.19; O(l) -0.02 4.95 1.19; O(l) -2.59 -4.47 1.16"}, "doubts": ["Some of these results are doubtful; see the notes after them."], "notes_on_the_results": {"doubts": ["In rev-vdW-DF2 1 of 6 starts of Ru(C2H5)Cp(CO)2* didn't stay as they were. The lowest of those became Ru(C2H5)Cp(CO)* + CO*, 0.02 eV below the given state, which may be short-lived."]}, "run_times": ["a search for a fragment's layers with the learned potential PET-MAD (137 atoms): 3,325 s on 16 vCPUs (AMD EPYC).", "anneals by molecular dynamics, and relaxations with a learned potential, and not DFT (112 atoms): 113 s on one shared H100.", "relaxations with a learned potential, and not DFT, 2 runs (112 to 134 atoms): 1 to 2 s each on one shared H100.", "rev-vdW-DF2 relaxation of a slab in our DFT code, 10 runs (112 to 134 atoms): 83 to 1,572 s each on 16 vCPUs (AMD EPYC, Intel Xeon).", "rev-vdW-DF2 single point on a slab in our DFT code, with a search for lower electronic states, 5 runs (112 atoms): 46 to 923 s each on 16 vCPUs (AMD EPYC).", "a search for a fragment's poses with the learned potential PET-MAD (122 atoms): 853 s on 16 vCPUs (AMD EPYC).", "a search for a fragment's poses among spectators with the learned potential PET-MAD (134 atoms): 793 s on 16 vCPUs (AMD EPYC).", "r²SCAN+rVV10 single point on a slab in our DFT code, with a search for lower electronic states, 4 runs (112 to 134 atoms): 363 to 695 s each on 16 vCPUs (AMD EPYC).", "optB88-vdW single point on a slab in our DFT code, with a search for lower electronic states, 4 runs (112 to 134 atoms): 93 to 1,004 s each on 16 vCPUs (AMD EPYC, Intel Xeon).", "RPBE single point on a slab in our DFT code, with a search for lower electronic states, 4 runs (112 to 134 atoms): 75 to 273 s each on 16 vCPUs (AMD EPYC, Intel Xeon).", "a run of our DFT code that needed more memory, 2 runs (134 atoms): 1,144 to 1,330 s each on 16 vCPUs (AMD EPYC).", "rev-vdW-DF2 single point on a slab in our DFT code, with a search for lower electronic states, 2 runs (134 atoms): 566 to 902 s each on 32 vCPUs (AMD EPYC).", "rev-vdW-DF2 force constants of an adsorbate by finite differences in our DFT code, 4 runs (134 atoms): 1,508 to 4,334 s each on 16 vCPUs (AMD EPYC, Intel Xeon).", "rev-vdW-DF2 relaxation with a molecule's height held in our DFT code, with the learned potential PET-MAD choosing the steps (134 atoms): 955 s on 16 vCPUs (Intel Xeon)."]}